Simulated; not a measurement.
{"series": "Interstitial Mn at the dislocations of Si", "what_changes": "the dislocation", "about": "These values are gathered from the members' own records, and the series may have further members that aren't given here. A pair of members is compared in the methods that have both. The methods disagree on it if two put it in opposite orders, each by more than any stated margin, and it's otherwise too close to tell if one is within that margin. Signs are counted likewise. A percentage is null where the mean size is within the margin. Agreement between methods doesn't show that they're right.", "quantities": [{"quantity": "the binding energy at the best place found, with the Fermi level at mid-gap unless a note says otherwise, in eV (positive for attraction)", "methods_and_checks": ["Plane-wave PAW DFT, on periodic arrays of dislocations 1 to 4 nm apart. r²SCAN relaxed the structures, and the other methods are single points. This kind of calculation missed its small check against measurements. In Si, r²SCAN binds neutral O 44% and neutral B 90% more strongly than measured, and neutral Au 53% more weakly, though measurements average over sites. A weaker check of sites, mostly against images of nitride alloys, passed with 9 of 10: in eight cases in GaN, AlN and diamond (four from one experiment) r²SCAN puts the solute on the observed side of the core, as its size alone would, and in GaN it picks the dislocation that gathers more Al, but not the one that gathers more Mg. Binding energies in other hosts, and the charge levels, are unchecked."], "members": [{"member": "30° Shockley partial", "note": "Its charge is +1 at the core and +1 in the perfect crystal. The main value in HSE06 is for another structure at the core, which was relaxed with 6 μB, while r²SCAN's has 4. Its record lists other doubts.", "r²SCAN": 0.25, "HSE06": 0.47, "dielectric-dependent r²SCAN hybrid": 0.31}, {"member": "90° Shockley partial (double period)", "note": "Its charge is +1 at the core and +1 in the perfect crystal.", "r²SCAN": 0.33, "HSE06": 0.4, "dielectric-dependent r²SCAN hybrid": 0.38}, {"member": "90° Shockley partial (single period)", "note": "Its charge is +1 at the core and +1 in the perfect crystal. Its record lists doubts.", "r²SCAN": 0.45, "HSE06": 0.5, "dielectric-dependent r²SCAN hybrid": 0.49}, {"member": "Frank partial of interstitial type", "note": "Its charge is 0 at the core and +1 in the perfect crystal. The main value in HSE06 and the dielectric-dependent r²SCAN hybrid is for another structure at the core, which was relaxed with 5 μB, while r²SCAN's has 3.", "r²SCAN": 0.8, "HSE06": 0.85, "dielectric-dependent r²SCAN hybrid": 0.84}, {"member": "Frank partial of vacancy type", "note": "Its charge is +1 at the core and +1 in the perfect crystal.", "r²SCAN": 0.71, "HSE06": 0.73, "dielectric-dependent r²SCAN hybrid": 0.74}, {"member": "perfect 60° dislocation (glide set)", "note": "Its charge is +1 at the core and +1 in the perfect crystal. In r²SCAN the clean cell would itself take up charge at that Fermi level, so the neutral line isn't the true reference there.", "r²SCAN": 0.59, "HSE06": 0.76, "dielectric-dependent r²SCAN hybrid": 0.71}, {"member": "Lomer edge dislocation", "note": "Its charge is 0 at the core and +1 in the perfect crystal. Its record lists doubts.", "r²SCAN": 0.58, "HSE06": 0.64, "dielectric-dependent r²SCAN hybrid": 0.68}, {"member": "perfect screw dislocation (glide set)", "note": "Its charge is +1 at the core and +1 in the perfect crystal. Its record lists doubts.", "r²SCAN": 0.77, "HSE06": 1.02, "dielectric-dependent r²SCAN hybrid": 0.93}], "agreement": {"margin": 0.03, "all methods": {"on_each_member's_sign": {"agree": 8, "disagree": 0}, "on_each_pair's_order": {"agree": 23, "disagree": 1, "too_close_to_tell": 4}}, "HSE06 against r²SCAN": {"on_each_member's_sign": {"agree": 8, "disagree": 0}, "on_each_pair's_order": {"agree": 23, "disagree": 1, "too_close_to_tell": 4}, "mean_difference": 0.111, "mean_absolute_difference_as_percent_of_the_mean_size": 19.9, "mean_absolute_difference_in_changes_between_members_as_percent_of_their_mean_size": 41.4}, "dielectric-dependent r²SCAN hybrid against r²SCAN": {"on_each_member's_sign": {"agree": 8, "disagree": 0}, "on_each_pair's_order": {"agree": 25, "disagree": 0, "too_close_to_tell": 3}, "mean_difference": 0.075, "mean_absolute_difference_as_percent_of_the_mean_size": 13.4, "mean_absolute_difference_in_changes_between_members_as_percent_of_their_mean_size": 21.9}}}]}